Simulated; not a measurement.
{"formula": "K4BeP2", "space_group": "R-3m", "property": "point defect", "of": {"defect": "Ga on Be's site"}, "method": {"name": "HSE06 supercell at one k-point, with the atoms held where r²SCAN+rVV10 left them after a search in PBEsol, and corrected for its size", "program": "VASP 6.6.1, with our DFT code for the band gap and the permittivities, and pydefect 0.10.1 for the correction"}, "notes": ["Charges from +1 to −1 were calculated, in a supercell of 56 atoms whose images lie 11.1 Å apart. There, at one mean-value k-point, away from Γ, VASP relaxed eight defect structures with PBEsol, and then, with r²SCAN+rVV10, the best at each charge that the defect held. A relaxation stops, often at its first step in the second functional, once it is predicted to gain under 4 meV more in the first or 8 meV in the second, and that gain is counted. One that runs out of steps may have up to 50 meV left. The size correction (after Kumagai and Oba) uses a static permittivity of 6.4 to 10.0 by axis.", "Only the nearest neighbours are listed, so longer bonds may be left out.", "The remaining notes are on the crystal's structure and ground state.", "The gap in r²SCAN+rVV10 is typically 20 to 30% too narrow, by our tests."], "caution": "Some of these results are doubtful; see the notes after them.", "values": {"host_band_gap_eV": 1.89, "stable_charges": [1, 0], "further_charges_may_be_stable": true, "transition_levels": [{"charges": "+1/0", "above_valence_band_eV": null, "below_conduction_band_eV": null}]}, "structure": {"cell": {"a": 5.529, "c": 25.056}, "sites": [["K", "6c", 0, 0, 0.2085], ["K", "6c", 0, 0, 0.3761], ["Be", "3a", 0, 0, 0], ["P", "6c", 0, 0, 0.0791]], "relaxed_in": "r²SCAN+rVV10", "starting_structure": "a measured one from the Crystallography Open Database"}, "ground_state": {"method": "r²SCAN+rVV10", "program": "our DFT code", "energy_above_hull_meV_per_atom": 0, "magnetic_order": "none"}, "notes_on_the_results": {"notes": ["VASP then ran HSE06 on three of the defect's structures and on the perfect cell, with the atoms held. Those are the states that were stable in r²SCAN or might become so, and the hybrid hasn't tested any other charge. The valence-band top is the perfect cell's highest level, moved by r²SCAN's step from its k-point to the true top, and the gap of 1.9 eV is HSE06's by our DFT code.", "As the Fermi level rises through the gap, the defect's charge goes from +1 to 0. (+1/0) isn't settled: at a charge of 0, the study in r²SCAN, with self-interaction taken out, traps its electron, and the hybrid binds it less than that study does, and by under 0.6 eV if at all, on a structure from that study. It isn't known whether the defect can turn negative.", "Counting from the valence-band top, the study from r²SCAN+rVV10's energies, in the same gap, has (+1/0) at 0.84 eV. That study's energy at a charge of 0 isn't plain r²SCAN's, whose self-interaction tends to spread a carrier. The trapped electron's energy is taken from its orbital, as calculated in the same structure without that carrier. Not all of that study's levels are settled.", "At a charge of +1, it has 2 P at 2.12 Å, where Be had 2 P at 1.98 Å.", "With self-interaction taken out, the study in r²SCAN traps an electron 1.04 eV from the conduction-band bottom, at a charge of 0. Methods can differ by half an eV or more on such a carrier, even on one structure.", "These further numbers aren't settled. A state at a charge of 0 isn't counted, since a carrier is bound less than in r²SCAN with its self-interaction taken out. If it is counted, then by HSE06's own states, at +1 and 0, (+1/0) lies 0.43 eV below the conduction-band bottom.", "No starting structure put a second electron into the first one's distortion, so a state with two may lie lower than any here, which would deepen its level or add one."], "on_the_method": {"known_error": "Twenty donors' levels were 0.13 eV from measured ones on average, but the eight deeper than 0.1 eV were 0.3 off and the worst 1.2."}}, "run_times": {"this_property": ["Our DFT code, r²SCAN single point, 2 runs (7 atoms): 3 s (49 k-points) and 6 s (196 k-points) on 4 vCPUs (AMD EPYC).", "Our DFT code, r²SCAN single point with band energies, 2 runs (7 atoms, 49 k-points): 3 s (bands at 9 k-points) and 7 s (bands at 36 k-points) on 4 vCPUs (AMD EPYC).", "Our DFT code, HSE06 single point with band energies (7 atoms, 49 k-points, bands at 1 k-point): 20 s on 16 vCPUs (Intel Xeon).", "Our DFT code, r²SCAN single point with band energies (7 atoms, 108 k-points, bands at 4 k-points): 5 s on 4 vCPUs (Intel Xeon).", "Our DFT code, r²SCAN DFPT Γ-point phonons, permittivity and Born charges with their ground state (7 atoms, 108 k-points, further k-points of its own for the field's response): 24 s on 16 vCPUs (Intel Xeon).", "pydefect, finite-size charge corrections, 13 runs: 2 to 4 s each on 4 vCPUs, summing to 31 s.", "Its runs, timed or not, include those on the perfect crystal, and the semilocal search for the defect's structures."]}}